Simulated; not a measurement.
{"formula": "BiCrO3", "space_group": "Pnma", "property": "band gap", "method": {"name": "HSE06, without phonons or spin–orbit coupling, but for the values that name the coupling", "program": "dft", "known_error": "In our tests on 44 magnetic insulators of 3d metals, HSE06 missed the measured gap, mostly an edge of absorption, by 0.7 eV on average, and was usually too wide."}, "notes": ["Excitations within a partly filled d shell can absorb light far below this gap.", "That is with the moments along c, and is only an estimate, since a magnet's band edges may be other states in the two methods.", "Coordinates of k are in the reciprocal axes of the conventional cell.", "The remaining notes are on the crystal's structure and ground state.", "The measured crystal that matches it was made under high pressure, and may be only metastable at normal pressure.", "r²SCAN+U can choose the wrong magnetic order, or give one to a crystal that really has none."], "values": {"band_gap_eV": 3.3, "gap_type": "indirect", "valence_top_at": "zone-boundary point k = (0, 0.5, 0.5)", "conduction_bottom_at": "Γ", "least_direct_gap_eV": 3.57, "least_direct_gap_at": "zone-boundary point k = (0, 0.5, 0.5)", "band_gap_with_spin_orbit_eV": 2.82, "sizes_of_the_largest_moments_within_atomic_spheres_μB": {"Cr": 2.44}}, "measured": ["Measured on BiCrO3 (C2/c): band gap 2.7 eV (approximate value).", "Measured on BiCrO3 (monoclinic distorted perovskite, C2/c): band gap 1.4 eV (powder, soft X-ray emission and absorption).", "Measured on BiCrO3 (monoclinic distorted perovskite, C2/c): ordered moment 2.55 μB (powder, for Cr, neutron diffraction).", "Measured on CrBiO3 (C2/c): ordered moment 2.55 μB (for Cr, by neutron diffraction)."], "structure": {"cell": {"a": 5.574, "b": 7.741, "c": 5.405}, "sites": [["Bi", "4c", 0.0479, 0.25, 0.4921], ["Cr", "4a", 0, 0, 0], ["O", "4c", 0.4762, 0.25, 0.5879], ["O", "8d", 0.2034, 0.5426, 0.7002]], "relaxed_in": "r²SCAN+U (U = 1 eV on Cr)", "starting_structure": "a measured one from the Crystallography Open Database"}, "ground_state": {"method": "r²SCAN+U", "program": "dft", "energy_above_hull_meV_per_atom": 19, "band_gap_eV": 2.42, "band_gap_with_spin_orbit_eV": 1.94, "magnetic_order": "antiferromagnetic"}, "notes_on_the_results": {"notes": ["The gap with spin–orbit coupling is HSE06's, less the 0.48 eV that the coupling takes from the gap in r²SCAN+U on this structure."]}, "run_times": {"this_property": ["HSE06 single point with band energies (20 atoms, 32 k-points, bands at 3 k-points, spin-polarised): 3.2 min on 16 vCPUs (Intel Xeon)."]}}